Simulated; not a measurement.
{"formula": "BaVSbO6", "space_group": "P-31c", "property": "refractive index and optical absorption", "method": {"name": "r²SCAN by independent particles, moved to HSE06's gap, without excitons, local fields, phonons or spin–orbit coupling", "program": "dft", "known_error": "In our tests on 54 crystals with direct gaps over 1.2 eV, it missed the refractive index measured below the gap by 3% on average, while Abbe numbers were about a quarter too high, and absorption near the edge was often only half the measured."}, "notes": ["If p, d or f levels of Sb form a band edge, spin–orbit coupling mixes them, which can brighten a weak or forbidden transition, though not one that parity forbids, and can shrink the spread between polarisations.", "The onsets share the error of HSE06's gap. In our tests on 25 oxides of early transition metals to which it gave 2 to 4 eV, HSE06 missed the measured gap, mostly an edge of absorption, by 0.4 eV on average, and was usually too wide.", "The remaining notes are on the crystal's structure and ground state.", "The gap in r²SCAN is typically 20 to 30% too narrow, by our tests."], "structure": {"cell": {"a": 5.197, "c": 11.428}, "sites": [["Ba", "2b", 0, 0, 0], ["V", "2c", "1/3", "2/3", 0.25], ["Sb", "2d", "2/3", "1/3", 0.25], ["O", "12i", 0.0142, 0.4034, 0.1543]], "relaxed_in": "r²SCAN", "starting_structure": "a calculated one from the Alexandria database"}, "values": {"refractive_index_at_long_wavelengths": 2.07, "electronic_permittivity": 4.27, "refractive_index_at_589_nm": 2.16, "refractive_index_at_589_nm_by_polarisation": {"across c": 2.19, "along c": 2.08}, "birefringence_at_long_wavelengths": 0.094, "birefringence_at_589_nm": 0.112, "abbe_number": 15, "onset_of_direct_absorption_at_1_per_μm_eV": 3.44, "onset_above_band_gap_eV": 0.29, "onset_of_direct_absorption_at_10_per_μm_eV": 3.84, "direct_absorption_at_589_nm_per_μm": 0, "efficiency_of_an_ideal_solar_cell_0.5_μm_thick_by_direct_absorption_percent": 1.5}, "ground_state": {"method": "r²SCAN", "program": "dft", "energy_above_hull_meV_per_atom": 90, "magnetic_order": "none"}, "notes_on_the_results": {"notes": ["Every transition is moved up by 1.15 eV, which makes the least direct gap 3.15 eV, as in HSE06. That is also its band gap.", "The transition across r²SCAN's least direct gap, at Γ, is forbidden or nearly so: its Kane energy 2|p|²/m is under 0.01 eV. The first transition at that point whose mean Kane energy is 1 eV or more lies 0.96 eV higher.", "Some polarisation reaches 1 per μm at 3.39 eV, and at 3.62 eV all of them do, a spread of 0.23 eV. By axis, it is first reached at 3.39 eV across c and 3.62 eV along c.", "Up to 10 eV, the mean ε₂, smoothed by 0.1 eV, has peaks of 6.0 at 4.5 eV, 6.0 at 7.3 eV and 3.6 at 8.5 eV.", "Sunlight (AM1.5G) offers 1.2 mA/cm² above the band gap of 3.15 eV, of which a film 500 nm thick on a mirror, with no reflection at its front, absorbs 0.6. With only the radiative loss of a perfect absorber with that gap, a film's efficiency would be 1.5%."]}, "run_times": {"this_property": ["HSE06 single point with band energies (18 atoms, 48 k-points, bands at 2 k-points): 33 s on 16 vCPUs (AMD EPYC).", "r²SCAN single point with independent-particle optics, 2 runs (18 atoms, 75 k-points): 17 s (1 k-point for the optics, 47 empty bands) and 6.0 min (77 empty bands, k·p interpolation between the k-points) on 4 vCPUs (AMD EPYC).", "Together these used 34 vCPU-minutes."]}}